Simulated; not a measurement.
{"formula": "Ti2V2O7", "space_group": "C2/m", "property": "orbital make-up of the electronic states", "method": {"name": "r²SCAN+U (U = 1.4 eV on Ti and 1 eV on V), with Löwdin's projections of the states", "program": "our DFT code", "known_error": "In our tests on eleven compounds of Cr to Ni, VASP's U, which acts on other orbitals than our DFT code's, gave the d states 1 to 9 points more of the valence edge, in one made the lowest empty state another band's, and moved the d states' centre up by up to 0.4 eV and the anion's p down by up to 0.6 in the five where those were compared, while another choice of orbitals often changes a share by 10 to 60% of itself."}, "notes": ["Our DFT code projects the states on free atoms' orbitals, made orthogonal by Löwdin's method, and our own script averages over energy, so counts and shares are approximate.", "A shell's centre is the mean energy of the middle 80% of its filled states, over all its element's atoms, and its marks are the means around their 10% and 90% points. Its count includes its share of the bonds, so a formally empty shell has one too.", "What a shell has below the lowest energy that is counted, as in the 2s bands of N, O and F, is left out, so its count can be short.", "Energies are from the valence-band top, and states are counted down to −12 eV. A shell may have gaps between its marks, so its centre is a mean and needn't be a level. Weight in a distant band can pull a mark far out, and the centre too.", "The U lowers the filled states of the shell that it acts on and raises the empty ones, so these figures depend on its size.", "The shares of the highest filled and the lowest empty state are means over any states that are degenerate with them. Those within 0.3 eV can differ, since a flatter band nearby can outweigh that state.", "The rest of the states lies in shells that aren't named, such as most elements' outer s, or in no orbital, as between the atoms. Most metals' empty p shells aren't projected on, so their neighbours' counts and shares take in part of that weight.", "The remaining notes are on the crystal's structure and ground state.", "In our tests on oxides, the gap in r²SCAN with a U missed measured ones by 0.5 eV on average, and was about as often too wide as too narrow.", "r²SCAN+U can choose the wrong magnetic order, or give one to a crystal that really has none."], "caution": "The crystal's structure or ground state is in some doubt; see the notes after the results.", "values": {"filled_shells": {"Ti 3d": {"electrons_per_atom": 2.0, "centre_eV": -4.77, "lower_mark_eV": -6.0, "upper_mark_eV": -2.8}, "V 3d": {"electrons_per_atom": 3.1, "centre_eV": -2.31, "lower_mark_eV": -5.7, "upper_mark_eV": -0.1}, "O 2p": {"electrons_per_atom": 4.9, "centre_eV": -4.16, "lower_mark_eV": -5.9, "upper_mark_eV": -2.6}}, "shares_within_0.3_eV_of_the_valence_band_top_percent": {"V 3d": 74, "O 2p": 21, "Ti 3d": 4, "the rest": 2}, "shares_within_0.3_eV_of_the_conduction_band_bottom_percent": {"V 3d": 74, "Ti 3d": 14, "O 2p": 7, "the rest": 5}, "shares_of_the_highest_filled_state_percent": {"V 3d": 65, "O 2p": 29, "Ti 3d": 5, "the rest": 2}, "shares_of_the_lowest_empty_state_percent": {"V 3d": 72, "Ti 3d": 20, "O 2p": 5, "the rest": 3}}, "structure": {"cell": {"a": 6.231, "b": 8.45, "c": 5.125, "beta": 98.86}, "sites": [["Ti", "4i", 0.2597, 0, 0.3989], ["V", "4g", 0, 0.3115, 0], ["O", "2c", 0, 0, 0.5], ["O", "4i", 0.4307, 0, 0.7421], ["O", "8j", 0.2333, 0.1845, 0.2061]], "relaxed_in": "r²SCAN+U (U = 1.4 eV on Ti and 1 eV on V)", "starting_structure": "a calculated one from the Alexandria database"}, "ground_state": {"method": "r²SCAN+U", "program": "our DFT code", "energy_above_hull_meV_per_atom": 89, "magnetic_order": "antiferromagnetic"}, "notes_on_the_results": {"notes": ["The remaining notes are on the crystal's structure and ground state.", "The electrons with a U may settle in several states, and this is the lowest that a search found in this cell."]}, "run_times": {"this_property": ["Our DFT code, r²SCAN+U single point with density of states (22 atoms, 60 k-points, 693-point k-mesh for the density of states, spin-polarised): 46 s on 16 vCPUs (AMD EPYC)."]}}